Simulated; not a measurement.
{"material": "amorphous Sr₀.₈Al₀.₂O₁.₁ on 4H-SiC", "family": "amorphous insulators on GaN and silicon carbide", "design": {"channel": "4H-SiC", "host": "Sr", "guest": "Al", "share": 0.2, "nitrogen": 0}, "what": "one periodic stack of amorphous Sr₀.₈Al₀.₂O₁.₁ and 4H-SiC(0001), with two interfaces", "formula": "Al10Sr40C120H24O67Si120", "method": "Quenched from the melt with the learned potential PET-MAD, and partly relaxed in r²SCAN with the channel's inner planes held. The barriers use this stack's line-up, HSE06 edges for the channel, and dielectric-dependent PBE0 edges for the vibrating glass. The channel is two mirrored halves, whose backs are capped with hydrogen and face each other across a gap.", "check_against_measurements": {"summary": "Barriers for holes were compared with 18 photoemission values from three groups, mostly of simple oxides on GaN. A change of insulator within one group's values was 0.63 eV off, against 1.03 eV for predicting no change, but among the metal oxides alone it was hardly better than predicting no change. Barriers for electrons failed the same check (1.6 eV off, no better than no change), and oxynitrides, the interface's own dipole and the other properties are unchecked.", "properties": {"barrier for holes": {"bar": "missed, with an error in a change of 0.63 eV, where 0.5 was allowed and predicting no change gives 1.03", "least_change_taken_as_resolved": "0.65 eV"}}, "failed": {"barrier for electrons": "an error in a change of 1.63 eV, against a bar of 0.50 and 1.60 for predicting no change"}}, "known_limit": "Against 12 measured cases on GaN and SiC, ten of this method's conduction edges were within about 0.8 eV, as often high as low. MgO's was about 3 eV too low, and that of an oxide of Al and Ti 1.5 eV too high. So a change in the barrier for electrons between insulators was no better than predicting none.", "caveats": ["By our own rule, a cell is partly crystallised if its cations' strongest Bragg peak is over half a perfect crystal's. Glassy ones have 0.15 to 0.4 of it, and some lie between.", "The hybrid's gaps of these glasses can miss those of real films by about 2 eV either way. Silica's is 9.9 eV against a measured 8.9 (Afanas'ev and Stesmans, 2000), and MgO's barriers on GaN are 2.3 eV for holes and 0.1 for electrons, against a measured 1.2 and 2.8 (Supardan and colleagues, 2019)."], "quench_ps": 13.8, "partly_crystallised": false, "strongest_bragg_peak_of_the_cations": 0.186, "barriers_ev": {"electrons": -0.584, "holes": 2.418}, "r2scan_gap_at_one_k_point_ev": 0.774, "largest_force_left_ev_angstrom": 0.393, "structure_from_learned_potential": {"lattice_angstrom": [[9.228, 5.328, 0.0], [-9.228, 5.328, 0.0], [0.0, 0.0, 51.468]], "sites_fractional": [["Si", 0.0006, 0.4967, 0.5352], ["Si", 0.1629, 0.8373, 0.5338], ["Si", 0.9994, 0.0035, 0.5337], ["Si", 0.1728, 0.3315, 0.5335], ["Si", 0.3375, 0.6657, 0.5337], ["Si", 0.3343, 0.1659, 0.5329], ["Si", 0.5021, 0.5031, 0.5204], ["Si", 0.6671, 0.8344, 0.5337], ["Si", 0.4905, 0.989, 0.5339], ["Si", 0.6668, 0.3357, 0.5337], ["Si", 0.8354, 0.6659, 0.5333], ["Si", 0.8255, 0.1625, 0.5338], ["C", 0.1675, 0.6671, 0.5224], ["C", 0.3312, 0.9991, 0.5204], ["C", 0.1684, 0.1659, 0.5203], ["C", 0.3325, 0.4998, 0.5191], ["C", 0.5004, 0.8301, 0.5202], ["C", 0.5006, 0.3339, 0.5195], ["C", 0.6704, 0.6695, 0.5197], ["C", 0.8318, 0.0001, 0.5207], ["C", 0.6598, 0.1645, 0.5214], ["C", 0.8355, 0.4989, 0.5211], ["C", 0.9972, 0.8345, 0.5205], ["C", 0.0012, 0.3307, 0.5221], ["Si", 0.1666, 0.6672, 0.4847], ["Si", 0.3324, 0.9993, 0.484], ["Si", 0.166, 0.1656, 0.4839], ["Si", 0.3312, 0.5, 0.4823], ["Si", 0.5001, 0.8335, 0.4839], ["Si", 0.5001, 0.3315, 0.4824], ["Si", 0.6693, 0.6692, 0.4825], ["Si", 0.833, 0.0005, 0.4841], ["Si", 0.6655, 0.1661, 0.4844], ["Si", 0.8348, 0.4997, 0.4842], ["Si", 1.0, 0.8337, 0.4841], ["Si", 0.9997, 0.3324, 0.4846], ["C", 0.1667, 0.5, 0.4714], ["C", 0.3333, 0.8333, 0.4714], ["C", 0.1667, 1.0, 0.4714], ["C", 0.3333, 0.3333, 0.4714], ["C", 0.5, 0.6667, 0.4714], ["C", 0.5, 0.1667, 0.4714], ["C", 0.6667, 0.5, 0.4714], ["C", 0.8333, 0.8333, 0.4714], ["C", 0.6667, 1.0, 0.4714], ["C", 0.8333, 0.3333, 0.4714], ["C", 0.0, 0.6667, 0.4714], ["C", 0.0, 0.1667, 0.4714], ["Si", 0.1667, 0.5, 0.4346], ["Si", 0.3333, 0.8333, 0.4346], ["Si", 0.1667, 1.0, 0.4346], ["Si", 0.3333, 0.3333, 0.4346], ["Si", 0.5, 0.6667, 0.4346], ["Si", 0.5, 0.1667, 0.4346], ["Si", 0.6667, 0.5, 0.4346], ["Si", 0.8333, 0.8333, 0.4346], ["Si", 0.6667, 1.0, 0.4346], ["Si", 0.8333, 0.3333, 0.4346], ["Si", 0.0, 0.6667, 0.4346], ["Si", 0.0, 0.1667, 0.4346], ["C", 0.1667, 0.6667, 0.4224], ["C", 0.3333, 0.0, 0.4224], ["C", 0.1667, 0.1667, 0.4224], ["C", 0.3333, 0.5, 0.4224], ["C", 0.5, 0.8333, 0.4224], ["C", 0.5, 0.3333, 0.4224], ["C", 0.6667, 0.6667, 0.4224], ["C", 0.8333, 0.0, 0.4224], ["C", 0.6667, 0.1667, 0.4224], ["C", 0.8333, 0.5, 0.4224], ["C", 0.0, 0.8333, 0.4224], ["C", 0.0, 0.3333, 0.4224], ["Si", 0.1667, 0.6667, 0.3857], ["Si", 0.3333, 0.0, 0.3857], ["Si", 0.1667, 0.1667, 0.3857], ["Si", 0.3333, 0.5, 0.3857], ["Si", 0.5, 0.8333, 0.3857], ["Si", 0.5, 0.3333, 0.3857], ["Si", 0.6667, 0.6667, 0.3857], ["Si", 0.8333, 0.0, 0.3857], ["Si", 0.6667, 0.1667, 0.3857], ["Si", 0.8333, 0.5, 0.3857], ["Si", 0.0, 0.8333, 0.3857], ["Si", 0.0, 0.3333, 0.3857], ["C", 1.0, 0.5, 0.3736], ["C", 0.1667, 0.8333, 0.3736], ["C", 0.0, 0.0, 0.3736], ["C", 0.1667, 0.3333, 0.3736], ["C", 0.3333, 0.6667, 0.3736], ["C", 0.3333, 0.1667, 0.3736], ["C", 0.5, 0.5, 0.3736], ["C", 0.6667, 0.8333, 0.3736], ["C", 0.5, 1.0, 0.3736], ["C", 0.6667, 0.3333, 0.3736], ["C", 0.8333, 0.6667, 0.3736], ["C", 0.8333, 0.1667, 0.3736], ["Si", 1.0, 0.5, 0.3368], ["Si", 0.1667, 0.8333, 0.3368], ["Si", 0.0, 0.0, 0.3368], ["Si", 0.1667, 0.3333, 0.3368], ["Si", 0.3333, 0.6667, 0.3368], ["Si", 0.3333, 0.1667, 0.3368], ["Si", 0.5, 0.5, 0.3368], ["Si", 0.6667, 0.8333, 0.3368], ["Si", 0.5, 1.0, 0.3368], ["Si", 0.6667, 0.3333, 0.3368], ["Si", 0.8333, 0.6667, 0.3368], ["Si", 0.8333, 0.1667, 0.3368], ["C", 0.1667, 0.6667, 0.3245], ["C", 0.3333, 0.0, 0.3245], ["C", 0.1667, 0.1667, 0.3245], ["C", 0.3333, 0.5, 0.3245], ["C", 0.5, 0.8333, 0.3245], ["C", 0.5, 0.3333, 0.3245], ["C", 0.6667, 0.6667, 0.3245], ["C", 0.8333, 0.0, 0.3245], ["C", 0.6667, 0.1667, 0.3245], ["C", 0.8333, 0.5, 0.3245], ["C", 0.0, 0.8333, 0.3245], ["C", 0.0, 0.3333, 0.3245], ["H", 0.1667, 0.6667, 0.3037], ["H", 0.3333, 0.0, 0.3037], ["H", 0.1667, 0.1667, 0.3037], ["H", 0.3333, 0.5, 0.3037], ["H", 0.5, 0.8333, 0.3037], ["H", 0.5, 0.3333, 0.3037], ["H", 0.6667, 0.6667, 0.3037], ["H", 0.8333, 0.0, 0.3037], ["H", 0.6667, 0.1667, 0.3037], ["H", 0.8333, 0.5, 0.3037], ["H", 0.0, 0.8333, 0.3037], ["H", 0.0, 0.3333, 0.3037], ["Si", 0.0041, 0.5085, 0.9996], ["Si", 0.167, 0.8397, 0.0006], ["Si", 0.0013, 0.0028, 0.0008], ["Si", 0.1667, 0.3347, 0.9987], ["Si", 0.3321, 0.6709, 0.9999], ["Si", 0.3373, 0.1722, 0.0005], ["Si", 0.4985, 0.5049, 0.9981], ["Si", 0.6664, 0.8344, 0.0004], ["Si", 0.4998, 0.0023, 0.0013], ["Si", 0.6718, 0.334, 0.9985], ["Si", 0.8321, 0.6656, 0.9984], ["Si", 0.8326, 0.1663, 0.0003], ["C", 0.1678, 0.6722, 0.0127], ["C", 0.3344, 0.0042, 0.0126], ["C", 0.1687, 0.1705, 0.0126], ["C", 0.3312, 0.5023, 0.0113], ["C", 0.4995, 0.8343, 0.0126], ["C", 0.5048, 0.3389, 0.0111], ["C", 0.6665, 0.668, 0.0116], ["C", 0.8337, 0.0012, 0.0125], ["C", 0.6678, 0.1679, 0.0127], ["C", 0.8352, 0.5015, 0.0117], ["C", 0.9982, 0.8342, 0.0121], ["C", 0.0002, 0.3365, 0.0108], ["Si", 0.1667, 0.6674, 0.0491], ["Si", 0.3334, 0.0007, 0.0492], ["Si", 0.1672, 0.1677, 0.049], ["Si", 0.333, 0.5002, 0.0484], ["Si", 0.4998, 0.8331, 0.0491], ["Si", 0.5013, 0.3349, 0.0483], ["Si", 0.6666, 0.6666, 0.0484], ["Si", 0.8332, 1.0, 0.0491], ["Si", 0.667, 0.1673, 0.0491], ["Si", 0.8335, 0.5002, 0.0485], ["Si", 0.9992, 0.833, 0.0488], ["Si", 0.0001, 0.334, 0.0484], ["C", 0.1667, 0.5, 0.061], ["C", 0.3333, 0.8333, 0.061], ["C", 0.1667, 1.0, 0.061], ["C", 0.3333, 0.3333, 0.061], ["C", 0.5, 0.6667, 0.061], ["C", 0.5, 0.1667, 0.061], ["C", 0.6667, 0.5, 0.061], ["C", 0.8333, 0.8333, 0.061], ["C", 0.6667, 1.0, 0.061], ["C", 0.8333, 0.3333, 0.061], ["C", 0.0, 0.6667, 0.061], ["C", 0.0, 0.1667, 0.061], ["Si", 0.1667, 0.5, 0.0978], ["Si", 0.3333, 0.8333, 0.0978], ["Si", 0.1667, 1.0, 0.0978], ["Si", 0.3333, 0.3333, 0.0978], ["Si", 0.5, 0.6667, 0.0978], ["Si", 0.5, 0.1667, 0.0978], ["Si", 0.6667, 0.5, 0.0978], ["Si", 0.8333, 0.8333, 0.0978], ["Si", 0.6667, 1.0, 0.0978], ["Si", 0.8333, 0.3333, 0.0978], ["Si", 0.0, 0.6667, 0.0978], ["Si", 0.0, 0.1667, 0.0978], ["C", 0.1667, 0.6667, 0.1101], ["C", 0.3333, 0.0, 0.1101], ["C", 0.1667, 0.1667, 0.1101], ["C", 0.3333, 0.5, 0.1101], ["C", 0.5, 0.8333, 0.1101], ["C", 0.5, 0.3333, 0.1101], ["C", 0.6667, 0.6667, 0.1101], ["C", 0.8333, 0.0, 0.1101], ["C", 0.6667, 0.1667, 0.1101], ["C", 0.8333, 0.5, 0.1101], ["C", 0.0, 0.8333, 0.1101], ["C", 0.0, 0.3333, 0.1101], ["Si", 0.1667, 0.6667, 0.1468], ["Si", 0.3333, 0.0, 0.1468], ["Si", 0.1667, 0.1667, 0.1468], ["Si", 0.3333, 0.5, 0.1468], ["Si", 0.5, 0.8333, 0.1468], ["Si", 0.5, 0.3333, 0.1468], ["Si", 0.6667, 0.6667, 0.1468], ["Si", 0.8333, 0.0, 0.1468], ["Si", 0.6667, 0.1667, 0.1468], ["Si", 0.8333, 0.5, 0.1468], ["Si", 0.0, 0.8333, 0.1468], ["Si", 0.0, 0.3333, 0.1468], ["C", 1.0, 0.5, 0.1589], ["C", 0.1667, 0.8333, 0.1589], ["C", 0.0, 0.0, 0.1589], ["C", 0.1667, 0.3333, 0.1589], ["C", 0.3333, 0.6667, 0.1589], ["C", 0.3333, 0.1667, 0.1589], ["C", 0.5, 0.5, 0.1589], ["C", 0.6667, 0.8333, 0.1589], ["C", 0.5, 1.0, 0.1589], ["C", 0.6667, 0.3333, 0.1589], ["C", 0.8333, 0.6667, 0.1589], ["C", 0.8333, 0.1667, 0.1589], ["Si", 1.0, 0.5, 0.1957], ["Si", 0.1667, 0.8333, 0.1957], ["Si", 0.0, 0.0, 0.1957], ["Si", 0.1667, 0.3333, 0.1957], ["Si", 0.3333, 0.6667, 0.1957], ["Si", 0.3333, 0.1667, 0.1957], ["Si", 0.5, 0.5, 0.1957], ["Si", 0.6667, 0.8333, 0.1957], ["Si", 0.5, 1.0, 0.1957], ["Si", 0.6667, 0.3333, 0.1957], ["Si", 0.8333, 0.6667, 0.1957], ["Si", 0.8333, 0.1667, 0.1957], ["C", 0.1667, 0.6667, 0.2079], ["C", 0.3333, 0.0, 0.2079], ["C", 0.1667, 0.1667, 0.2079], ["C", 0.3333, 0.5, 0.2079], ["C", 0.5, 0.8333, 0.2079], ["C", 0.5, 0.3333, 0.2079], ["C", 0.6667, 0.6667, 0.2079], ["C", 0.8333, 0.0, 0.2079], ["C", 0.6667, 0.1667, 0.2079], ["C", 0.8333, 0.5, 0.2079], ["C", 0.0, 0.8333, 0.2079], ["C", 0.0, 0.3333, 0.2079], ["H", 0.1667, 0.6667, 0.2287], ["H", 0.3333, 0.0, 0.2287], ["H", 0.1667, 0.1667, 0.2287], ["H", 0.3333, 0.5, 0.2287], ["H", 0.5, 0.8333, 0.2287], ["H", 0.5, 0.3333, 0.2287], ["H", 0.6667, 0.6667, 0.2287], ["H", 0.8333, 0.0, 0.2287], ["H", 0.6667, 0.1667, 0.2287], ["H", 0.8333, 0.5, 0.2287], ["H", 0.0, 0.8333, 0.2287], ["H", 0.0, 0.3333, 0.2287], ["O", 0.8065, 0.1557, 0.565], ["Sr", 0.023, 0.6513, 0.7343], ["O", 0.0229, 0.0924, 0.6241], ["O", 0.3453, 0.6443, 0.5647], ["O", 0.8357, 0.3981, 0.7322], ["O", 0.1873, 0.7429, 0.9211], ["Sr", 0.3186, 0.9283, 0.7144], ["Sr", 0.3853, 0.0457, 0.9329], ["O", 0.7462, 0.009, 0.754], ["Sr", 0.8472, 0.836, 0.5949], ["O", 0.3077, 0.7319, 0.6324], ["O", 0.8293, 0.6574, 0.9672], ["Sr", 0.4531, 0.2844, 0.8529], ["O", 0.9541, 0.0819, 0.6903], ["O", 0.3206, 0.6807, 0.9679], ["O", 0.5815, 0.5076, 0.8279], ["O", 0.4476, 0.2662, 0.7754], ["Sr", 0.8823, 0.3452, 0.9384], ["O", 0.4273, 0.5116, 0.7366], ["Sr", 0.9723, 0.2146, 0.7741], ["Sr", 0.1738, 0.219, 0.6606], ["O", 0.15, 0.5049, 0.7452], ["Sr", 0.6638, 0.9587, 0.7073], ["Al", 0.3392, 0.6082, 0.7469], ["O", 0.1874, 0.6104, 0.8445], ["Sr", 0.2166, 0.0578, 0.7812], ["Sr", 0.6592, 0.0038, 0.8784], ["O", 0.601, 0.9707, 0.6262], ["Sr", 0.1396, 0.6313, 0.7979], ["O", 0.0145, 0.0158, 0.9691], ["O", 0.7302, 0.556, 0.8757], ["Al", 0.6979, 0.3006, 0.7101], ["O", 0.9378, 0.8334, 0.7193], ["O", 0.1707, 0.8413, 0.9686], ["O", 0.2072, 0.3434, 0.5643], ["O", 0.9969, 0.0317, 0.7989], ["O", 0.7013, 0.6957, 0.9189], ["O", 0.8996, 0.4295, 0.8937], ["O", 0.8854, 0.1145, 0.8608], ["O", 0.3305, 0.1724, 0.9686], ["Sr", 0.0061, 0.2544, 0.5908], ["Sr", 0.9652, 0.4863, 0.6617], ["Al", 0.7313, 0.3888, 0.8824], ["O", 0.0271, 0.5321, 0.9675], ["Sr", 0.9613, 0.8386, 0.9353], ["O", 0.6605, 0.8488, 0.9685], ["Sr", 0.4961, 0.9181, 0.7681], ["O", 0.6133, 0.736, 0.6819], ["Al", 0.7481, 0.5393, 0.8401], ["O", 0.9151, 0.6794, 0.8316], ["O", 0.3641, 0.0304, 0.6288], ["O", 0.4654, 0.955, 0.5646], ["O", 0.1355, 0.407, 0.6721], ["O", 0.0042, 0.0192, 0.5652], ["Sr", 0.7279, 0.3769, 0.7749], ["Sr", 0.6102, 0.1392, 0.592], ["O", 0.8181, 0.1493, 0.9682], ["O", 0.3577, 0.1865, 0.564], ["Sr", 0.3431, 0.6573, 0.6811], ["Sr", 0.5097, 0.7541, 0.6002], ["O", 0.9992, 0.4908, 0.5673], ["Sr", 0.0618, 0.6845, 0.8757], ["O", 0.1751, 0.1053, 0.9243], ["Sr", 0.8776, 0.9008, 0.8366], ["O", 0.7967, 0.3081, 0.6278], ["O", 0.491, 0.5157, 0.9669], ["O", 0.1524, 0.8493, 0.565], ["O", 0.2841, 0.3439, 0.8637], ["Al", 0.7493, 0.726, 0.8865], ["Sr", 0.5741, 0.2063, 0.6588], ["Sr", 0.823, 0.5034, 0.5973], ["O", 0.1243, 0.6953, 0.6904], ["Sr", 0.9616, 0.3545, 0.8438], ["O", 0.4199, 0.7751, 0.7285], ["O", 0.5743, 0.2643, 0.8986], ["O", 0.7222, 0.3592, 0.8478], ["Sr", 0.8243, 0.0984, 0.6506], ["O", 0.9389, 0.8544, 0.8836], ["O", 0.8243, 0.6623, 0.5644], ["Al", 0.4292, 0.9125, 0.6402], ["O", 0.1065, 0.1235, 0.7404], ["O", 0.6393, 0.7738, 0.8677], ["Sr", 0.1988, 0.0412, 0.5946], ["O", 0.9347, 0.3823, 0.7982], ["O", 0.7473, 0.6076, 0.763], ["Sr", 0.3985, 0.5831, 0.8482], ["O", 0.1614, 0.3158, 0.9668], ["Sr", 0.5127, 0.5165, 0.7829], ["Sr", 0.4904, 0.6915, 0.935], ["Sr", 0.1908, 0.6954, 0.5898], ["O", 0.4508, 0.9432, 0.6739], ["O", 0.6165, 0.9801, 0.9232], ["Sr", 0.8667, 0.8711, 0.7632], ["O", 0.6857, 0.328, 0.9671], ["Sr", 0.0893, 0.1384, 0.884], ["O", 0.5076, 0.0039, 0.9695], ["O", 0.2214, 0.8519, 0.7647], ["Sr", 0.6755, 0.6226, 0.7177], ["O", 0.5375, 0.1573, 0.7231], ["O", 0.2088, 0.0672, 0.6931], ["Sr", 0.4728, 0.4411, 0.5762], ["O", 0.7724, 0.2301, 0.6868], ["O", 0.6693, 0.8202, 0.5647], ["O", 0.6521, 0.3481, 0.5649], ["O", 0.3896, 0.6644, 0.7806], ["O", 0.9348, 0.6878, 0.6325], ["Al", 0.1751, 0.6945, 0.9535], ["Sr", 0.6304, 0.4674, 0.939], ["Sr", 0.3763, 0.2685, 0.7292], ["O", 0.65, 0.4132, 0.6899], ["Al", 0.6588, 0.0015, 0.9556], ["O", 0.5976, 0.588, 0.6124], ["Sr", 0.0111, 0.3145, 0.7132], ["Al", 0.0434, 0.0177, 0.7109], ["Sr", 0.1326, 0.8595, 0.6592], ["Sr", 0.6936, 0.6162, 0.6542], ["Al", 0.1724, 0.1653, 0.9553]]}, "structure_after_r2scan": {"lattice_angstrom": [[9.228, 5.328, 0.0], [-9.228, 5.328, 0.0], [0.0, 0.0, 51.468]], "sites_fractional": [["Si", 0.0007, 0.4959, 0.535], ["Si", 0.1623, 0.8367, 0.5336], ["Si", 0.9994, 0.0033, 0.5333], ["Si", 0.1731, 0.3305, 0.5332], ["Si", 0.3382, 0.6648, 0.5333], ["Si", 0.3347, 0.1654, 0.5326], ["Si", 0.5017, 0.5024, 0.5204], ["Si", 0.6675, 0.8339, 0.5331], ["Si", 0.4899, 0.9871, 0.5338], ["Si", 0.6669, 0.3354, 0.5333], ["Si", 0.8349, 0.6649, 0.5329], ["Si", 0.8257, 0.1618, 0.5337], ["C", 0.1677, 0.6668, 0.5225], ["C", 0.3312, 0.9982, 0.5204], ["C", 0.1686, 0.1651, 0.5202], ["C", 0.3323, 0.4988, 0.5189], ["C", 0.5006, 0.8296, 0.5201], ["C", 0.5008, 0.3336, 0.5194], ["C", 0.67, 0.6684, 0.5195], ["C", 0.832, 0.0, 0.5205], ["C", 0.6597, 0.1635, 0.5216], ["C", 0.8358, 0.4984, 0.521], ["C", 0.9969, 0.834, 0.5205], ["C", 0.0011, 0.33, 0.5221], ["Si", 0.1668, 0.6672, 0.4847], ["Si", 0.3322, 0.9991, 0.4839], ["Si", 0.1659, 0.1653, 0.4838], ["Si", 0.3313, 0.4998, 0.4821], ["Si", 0.5002, 0.8336, 0.4838], ["Si", 0.5, 0.3315, 0.4823], ["Si", 0.669, 0.6689, 0.4823], ["Si", 0.833, 0.0005, 0.484], ["Si", 0.6655, 0.1659, 0.4844], ["Si", 0.8349, 0.4995, 0.4842], ["Si", 0.9999, 0.8336, 0.484], ["Si", 0.9997, 0.3321, 0.4846], ["C", 0.1667, 0.5, 0.4714], ["C", 0.3333, 0.8333, 0.4714], ["C", 0.1667, 1.0, 0.4714], ["C", 0.3333, 0.3333, 0.4714], ["C", 0.5, 0.6667, 0.4714], ["C", 0.5, 0.1667, 0.4714], ["C", 0.6667, 0.5, 0.4714], ["C", 0.8333, 0.8333, 0.4714], ["C", 0.6667, 1.0, 0.4714], ["C", 0.8333, 0.3333, 0.4714], ["C", 0.0, 0.6667, 0.4714], ["C", 0.0, 0.1667, 0.4714], ["Si", 0.1667, 0.5, 0.4346], ["Si", 0.3333, 0.8333, 0.4346], ["Si", 0.1667, 1.0, 0.4346], ["Si", 0.3333, 0.3333, 0.4346], ["Si", 0.5, 0.6667, 0.4346], ["Si", 0.5, 0.1667, 0.4346], ["Si", 0.6667, 0.5, 0.4346], ["Si", 0.8333, 0.8333, 0.4346], ["Si", 0.6667, 1.0, 0.4346], ["Si", 0.8333, 0.3333, 0.4346], ["Si", 0.0, 0.6667, 0.4346], ["Si", 0.0, 0.1667, 0.4346], ["C", 0.1667, 0.6667, 0.4224], ["C", 0.3333, 0.0, 0.4224], ["C", 0.1667, 0.1667, 0.4224], ["C", 0.3333, 0.5, 0.4224], ["C", 0.5, 0.8333, 0.4224], ["C", 0.5, 0.3333, 0.4224], ["C", 0.6667, 0.6667, 0.4224], ["C", 0.8333, 0.0, 0.4224], ["C", 0.6667, 0.1667, 0.4224], ["C", 0.8333, 0.5, 0.4224], ["C", 0.0, 0.8333, 0.4224], ["C", 0.0, 0.3333, 0.4224], ["Si", 0.1667, 0.6667, 0.3857], ["Si", 0.3333, 0.0, 0.3857], ["Si", 0.1667, 0.1667, 0.3857], ["Si", 0.3333, 0.5, 0.3857], ["Si", 0.5, 0.8333, 0.3857], ["Si", 0.5, 0.3333, 0.3857], ["Si", 0.6667, 0.6667, 0.3857], ["Si", 0.8333, 0.0, 0.3857], ["Si", 0.6667, 0.1667, 0.3857], ["Si", 0.8333, 0.5, 0.3857], ["Si", 0.0, 0.8333, 0.3857], ["Si", 0.0, 0.3333, 0.3857], ["C", 1.0, 0.5, 0.3736], ["C", 0.1667, 0.8333, 0.3736], ["C", 0.0, 0.0, 0.3736], ["C", 0.1667, 0.3333, 0.3736], ["C", 0.3333, 0.6667, 0.3736], ["C", 0.3333, 0.1667, 0.3736], ["C", 0.5, 0.5, 0.3736], ["C", 0.6667, 0.8333, 0.3736], ["C", 0.5, 1.0, 0.3736], ["C", 0.6667, 0.3333, 0.3736], ["C", 0.8333, 0.6667, 0.3736], ["C", 0.8333, 0.1667, 0.3736], ["Si", 1.0, 0.5, 0.3368], ["Si", 0.1667, 0.8333, 0.3368], ["Si", 0.0, 0.0, 0.3368], ["Si", 0.1667, 0.3333, 0.3368], ["Si", 0.3333, 0.6667, 0.3368], ["Si", 0.3333, 0.1667, 0.3368], ["Si", 0.5, 0.5, 0.3368], ["Si", 0.6667, 0.8333, 0.3368], ["Si", 0.5, 1.0, 0.3368], ["Si", 0.6667, 0.3333, 0.3368], ["Si", 0.8333, 0.6667, 0.3368], ["Si", 0.8333, 0.1667, 0.3368], ["C", 0.1667, 0.6667, 0.3245], ["C", 0.3333, 0.0, 0.3245], ["C", 0.1667, 0.1667, 0.3245], ["C", 0.3333, 0.5, 0.3245], ["C", 0.5, 0.8333, 0.3245], ["C", 0.5, 0.3333, 0.3245], ["C", 0.6667, 0.6667, 0.3245], ["C", 0.8333, 0.0, 0.3245], ["C", 0.6667, 0.1667, 0.3245], ["C", 0.8333, 0.5, 0.3245], ["C", 0.0, 0.8333, 0.3245], ["C", 0.0, 0.3333, 0.3245], ["H", 0.1667, 0.6667, 0.3037], ["H", 0.3333, 0.0, 0.3037], ["H", 0.1667, 0.1667, 0.3037], ["H", 0.3333, 0.5, 0.3037], ["H", 0.5, 0.8333, 0.3037], ["H", 0.5, 0.3333, 0.3037], ["H", 0.6667, 0.6667, 0.3037], ["H", 0.8333, 0.0, 0.3037], ["H", 0.6667, 0.1667, 0.3037], ["H", 0.8333, 0.5, 0.3037], ["H", 0.0, 0.8333, 0.3037], ["H", 0.0, 0.3333, 0.3037], ["Si", 0.0018, 0.5046, 0.0001], ["Si", 0.1658, 0.837, 0.0004], ["Si", 0.0005, 0.0009, 0.0008], ["Si", 0.1658, 0.333, 0.9988], ["Si", 0.3309, 0.6687, 0.0001], ["Si", 0.3364, 0.1706, 0.0004], ["Si", 0.4976, 0.5028, 0.9988], ["Si", 0.6663, 0.8328, 0.001], ["Si", 0.4996, 0.0006, 0.0014], ["Si", 0.6715, 0.3317, 0.999], ["Si", 0.8309, 0.6632, 0.9987], ["Si", 0.8321, 0.1645, 0.0005], ["C", 0.1666, 0.67, 0.0126], ["C", 0.3335, 0.0023, 0.0122], ["C", 0.1681, 0.1688, 0.0125], ["C", 0.3303, 0.5006, 0.0114], ["C", 0.4986, 0.8325, 0.0126], ["C", 0.5039, 0.3367, 0.0111], ["C", 0.666, 0.6664, 0.0118], ["C", 0.8339, 0.0, 0.0126], ["C", 0.6672, 0.1658, 0.0129], ["C", 0.8343, 0.4997, 0.012], ["C", 0.9979, 0.8326, 0.0119], ["C", 0.9995, 0.3343, 0.0109], ["Si", 0.1665, 0.6672, 0.049], ["Si", 0.3332, 0.0004, 0.049], ["Si", 0.1671, 0.1674, 0.0489], ["Si", 0.3326, 0.4999, 0.0484], ["Si", 0.4994, 0.8327, 0.0491], ["Si", 0.5012, 0.3343, 0.0483], ["Si", 0.6665, 0.6663, 0.0486], ["Si", 0.8333, 0.9998, 0.0491], ["Si", 0.6669, 0.1668, 0.0491], ["Si", 0.8334, 0.4999, 0.0486], ["Si", 0.9992, 0.8327, 0.0487], ["Si", 0.9999, 0.3335, 0.0485], ["C", 0.1667, 0.5, 0.061], ["C", 0.3333, 0.8333, 0.061], ["C", 0.1667, 1.0, 0.061], ["C", 0.3333, 0.3333, 0.061], ["C", 0.5, 0.6667, 0.061], ["C", 0.5, 0.1667, 0.061], ["C", 0.6667, 0.5, 0.061], ["C", 0.8333, 0.8333, 0.061], ["C", 0.6667, 1.0, 0.061], ["C", 0.8333, 0.3333, 0.061], ["C", 0.0, 0.6667, 0.061], ["C", 0.0, 0.1667, 0.061], ["Si", 0.1667, 0.5, 0.0978], ["Si", 0.3333, 0.8333, 0.0978], ["Si", 0.1667, 1.0, 0.0978], ["Si", 0.3333, 0.3333, 0.0978], ["Si", 0.5, 0.6667, 0.0978], ["Si", 0.5, 0.1667, 0.0978], ["Si", 0.6667, 0.5, 0.0978], ["Si", 0.8333, 0.8333, 0.0978], ["Si", 0.6667, 1.0, 0.0978], ["Si", 0.8333, 0.3333, 0.0978], ["Si", 0.0, 0.6667, 0.0978], ["Si", 0.0, 0.1667, 0.0978], ["C", 0.1667, 0.6667, 0.1101], ["C", 0.3333, 0.0, 0.1101], ["C", 0.1667, 0.1667, 0.1101], ["C", 0.3333, 0.5, 0.1101], ["C", 0.5, 0.8333, 0.1101], ["C", 0.5, 0.3333, 0.1101], ["C", 0.6667, 0.6667, 0.1101], ["C", 0.8333, 0.0, 0.1101], ["C", 0.6667, 0.1667, 0.1101], ["C", 0.8333, 0.5, 0.1101], ["C", 0.0, 0.8333, 0.1101], ["C", 0.0, 0.3333, 0.1101], ["Si", 0.1667, 0.6667, 0.1468], ["Si", 0.3333, 0.0, 0.1468], ["Si", 0.1667, 0.1667, 0.1468], ["Si", 0.3333, 0.5, 0.1468], ["Si", 0.5, 0.8333, 0.1468], ["Si", 0.5, 0.3333, 0.1468], ["Si", 0.6667, 0.6667, 0.1468], ["Si", 0.8333, 0.0, 0.1468], ["Si", 0.6667, 0.1667, 0.1468], ["Si", 0.8333, 0.5, 0.1468], ["Si", 0.0, 0.8333, 0.1468], ["Si", 0.0, 0.3333, 0.1468], ["C", 1.0, 0.5, 0.1589], ["C", 0.1667, 0.8333, 0.1589], ["C", 0.0, 0.0, 0.1589], ["C", 0.1667, 0.3333, 0.1589], ["C", 0.3333, 0.6667, 0.1589], ["C", 0.3333, 0.1667, 0.1589], ["C", 0.5, 0.5, 0.1589], ["C", 0.6667, 0.8333, 0.1589], ["C", 0.5, 1.0, 0.1589], ["C", 0.6667, 0.3333, 0.1589], ["C", 0.8333, 0.6667, 0.1589], ["C", 0.8333, 0.1667, 0.1589], ["Si", 1.0, 0.5, 0.1957], ["Si", 0.1667, 0.8333, 0.1957], ["Si", 0.0, 0.0, 0.1957], ["Si", 0.1667, 0.3333, 0.1957], ["Si", 0.3333, 0.6667, 0.1957], ["Si", 0.3333, 0.1667, 0.1957], ["Si", 0.5, 0.5, 0.1957], ["Si", 0.6667, 0.8333, 0.1957], ["Si", 0.5, 1.0, 0.1957], ["Si", 0.6667, 0.3333, 0.1957], ["Si", 0.8333, 0.6667, 0.1957], ["Si", 0.8333, 0.1667, 0.1957], ["C", 0.1667, 0.6667, 0.2079], ["C", 0.3333, 0.0, 0.2079], ["C", 0.1667, 0.1667, 0.2079], ["C", 0.3333, 0.5, 0.2079], ["C", 0.5, 0.8333, 0.2079], ["C", 0.5, 0.3333, 0.2079], ["C", 0.6667, 0.6667, 0.2079], ["C", 0.8333, 0.0, 0.2079], ["C", 0.6667, 0.1667, 0.2079], ["C", 0.8333, 0.5, 0.2079], ["C", 0.0, 0.8333, 0.2079], ["C", 0.0, 0.3333, 0.2079], ["H", 0.1667, 0.6667, 0.2287], ["H", 0.3333, 0.0, 0.2287], ["H", 0.1667, 0.1667, 0.2287], ["H", 0.3333, 0.5, 0.2287], ["H", 0.5, 0.8333, 0.2287], ["H", 0.5, 0.3333, 0.2287], ["H", 0.6667, 0.6667, 0.2287], ["H", 0.8333, 0.0, 0.2287], ["H", 0.6667, 0.1667, 0.2287], ["H", 0.8333, 0.5, 0.2287], ["H", 0.0, 0.8333, 0.2287], ["H", 0.0, 0.3333, 0.2287], ["O", 0.8074, 0.1554, 0.5651], ["Sr", 0.014, 0.6397, 0.7337], ["O", 0.0219, 0.0896, 0.6245], ["O", 0.3473, 0.6422, 0.5643], ["O", 0.8217, 0.3919, 0.7295], ["O", 0.1608, 0.7106, 0.921], ["Sr", 0.3109, 0.9196, 0.7134], ["Sr", 0.3911, 0.0515, 0.9339], ["O", 0.7192, 0.9948, 0.7528], ["Sr", 0.8476, 0.834, 0.5937], ["O", 0.3059, 0.7237, 0.6318], ["O", 0.826, 0.6525, 0.9675], ["Sr", 0.4396, 0.2416, 0.832], ["O", 0.9324, 0.0612, 0.6902], ["O", 0.3178, 0.677, 0.9679], ["O", 0.5864, 0.499, 0.8254], ["O", 0.4132, 0.2327, 0.7831], ["Sr", 0.8779, 0.338, 0.9383], ["O", 0.4018, 0.4851, 0.7363], ["Sr", 0.9427, 0.1819, 0.775], ["Sr", 0.1574, 0.204, 0.6625], ["O", 0.1297, 0.4862, 0.7439], ["Sr", 0.6461, 0.9353, 0.7049], ["Al", 0.3184, 0.588, 0.7457], ["O", 0.1751, 0.5675, 0.8449], ["Sr", 0.1731, 0.0201, 0.7807], ["Sr", 0.6613, 0.9823, 0.8801], ["O", 0.5971, 0.9733, 0.6269], ["Sr", 0.107, 0.6005, 0.8014], ["O", 0.0138, 0.0125, 0.969], ["O", 0.7279, 0.5367, 0.8755], ["Al", 0.6811, 0.2917, 0.7082], ["O", 0.9072, 0.8108, 0.7194], ["O", 0.1682, 0.8351, 0.9681], ["O", 0.2087, 0.3427, 0.5641], ["O", 0.9533, 0.9867, 0.7971], ["O", 0.6997, 0.6846, 0.9187], ["O", 0.8837, 0.3951, 0.8905], ["O", 0.8799, 0.0865, 0.8588], ["O", 0.3287, 0.171, 0.9683], ["Sr", 0.0093, 0.2536, 0.59], ["Sr", 0.9416, 0.4805, 0.6626], ["Al", 0.7093, 0.3602, 0.8827], ["O", 0.0217, 0.5233, 0.9678], ["Sr", 0.9603, 0.8313, 0.9365], ["O", 0.6626, 0.8464, 0.969], ["Sr", 0.4683, 0.8924, 0.7675], ["O", 0.5852, 0.7087, 0.6821], ["Al", 0.7406, 0.5124, 0.8403], ["O", 0.9144, 0.6375, 0.8305], ["O", 0.3528, 0.0198, 0.629], ["O", 0.4636, 0.9512, 0.5646], ["O", 0.1043, 0.3862, 0.6718], ["O", 0.0043, 0.0203, 0.5649], ["Sr", 0.707, 0.3525, 0.7721], ["Sr", 0.6106, 0.1392, 0.5906], ["O", 0.8181, 0.147, 0.9682], ["O", 0.3603, 0.1869, 0.5637], ["Sr", 0.3211, 0.6403, 0.6798], ["Sr", 0.5122, 0.7603, 0.5988], ["O", 0.0001, 0.4895, 0.5671], ["Sr", 0.0477, 0.652, 0.8774], ["O", 0.1708, 0.1062, 0.9237], ["Sr", 0.8571, 0.867, 0.8369], ["O", 0.7881, 0.3068, 0.6277], ["O", 0.4899, 0.5117, 0.9675], ["O", 0.1502, 0.8479, 0.565], ["O", 0.2738, 0.2822, 0.8523], ["Al", 0.7462, 0.7062, 0.8866], ["Sr", 0.5672, 0.199, 0.6561], ["Sr", 0.8253, 0.503, 0.5962], ["O", 0.1134, 0.6901, 0.6899], ["Sr", 0.9379, 0.3246, 0.8446], ["O", 0.401, 0.7552, 0.7274], ["O", 0.5752, 0.2493, 0.9045], ["O", 0.6899, 0.3233, 0.8477], ["Sr", 0.8257, 0.1094, 0.6493], ["O", 0.9353, 0.8332, 0.8819], ["O", 0.8227, 0.6604, 0.564], ["Al", 0.4219, 0.904, 0.6401], ["O", 0.0762, 0.0989, 0.7412], ["O", 0.6335, 0.7492, 0.8672], ["Sr", 0.1984, 0.0419, 0.5935], ["O", 0.9053, 0.3545, 0.7974], ["O", 0.7098, 0.5754, 0.7617], ["Sr", 0.3875, 0.538, 0.8512], ["O", 0.1598, 0.314, 0.9667], ["Sr", 0.4872, 0.4969, 0.7833], ["Sr", 0.4945, 0.6872, 0.9373], ["Sr", 0.1928, 0.6943, 0.5887], ["O", 0.4374, 0.9308, 0.6739], ["O", 0.6172, 0.9684, 0.9238], ["Sr", 0.8202, 0.8374, 0.7619], ["O", 0.6864, 0.3237, 0.9677], ["Sr", 0.093, 0.1137, 0.8813], ["O", 0.5085, 0.0014, 0.9695], ["O", 0.2076, 0.8369, 0.7633], ["Sr", 0.6479, 0.5916, 0.7163], ["O", 0.5192, 0.1679, 0.7238], ["O", 0.1868, 0.0478, 0.6948], ["Sr", 0.4741, 0.4441, 0.575], ["O", 0.7481, 0.2069, 0.6867], ["O", 0.6712, 0.8205, 0.5642], ["O", 0.6526, 0.3478, 0.5647], ["O", 0.3724, 0.6462, 0.7791], ["O", 0.9305, 0.683, 0.6324], ["Al", 0.1679, 0.6837, 0.954], ["Sr", 0.6257, 0.4568, 0.9404], ["Sr", 0.3414, 0.2413, 0.7324], ["O", 0.6521, 0.409, 0.6857], ["Al", 0.6594, 0.9977, 0.9562], ["O", 0.5985, 0.5911, 0.6115], ["Sr", 0.9835, 0.2925, 0.7136], ["Al", 0.0174, 0.9946, 0.7113], ["Sr", 0.1273, 0.8554, 0.6581], ["Sr", 0.6918, 0.6192, 0.6532], ["Al", 0.1697, 0.1633, 0.9552]]}, "definitions": "The barrier for holes is the channel's valence edge less the insulator's, and that for electrons is the insulator's conduction edge less the channel's. By our own rule, the glass's valence edge passes over one filled level for every 20 anions, which in oxides usually puts it 0.2 to 0.7 eV under the highest, and with nitrogen can put it further. Its conduction edge passes over up to as many empty levels that are spread over fewer than ten atoms.", "run_times": ["r²SCAN and HSE06 on the channel's crystal (8 atoms): 8 s on 16 vCPUs (Intel Xeon).", "melt, quench and vibrations of the glass with PET-MAD, 6 runs (105 atoms): 1,555 to 2,218 s each on 4 vCPUs (AMD EPYC).", "r²SCAN relaxation of the glass in the DFT code, 6 runs (105 atoms): 125 to 516 s each on 16 vCPUs (AMD EPYC, Intel Xeon).", "levels of the glass in the DFT code, once with HSE06 and twice with dielectric-dependent PBE0, 6 runs (105 atoms): 268 to 539 s each on 16 vCPUs (AMD EPYC, Intel Xeon).", "melt and quench of the insulator on the channel with PET-MAD, 10 runs (285 atoms): 1,040 to 2,829 s each on 16 vCPUs (AMD EPYC).", "r²SCAN relaxation of the stack in the DFT code, 10 runs (381 atoms): 298 to 1,256 s each on 16 vCPUs (Intel Xeon)."]}